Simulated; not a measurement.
{"formula": "Nd5Ir2", "space_group": "C2/c", "property": "electron–phonon coupling and superconductivity", "method": {"name": "Harmonic phonons and their coupling to the electrons by linear response in r²SCAN, without spin–orbit coupling, and then the isotropic Eliashberg equations, with an assumed μ* of 0.13, the conventional value (arXiv:cond-mat/9604124), which we take at the phonons' root mean square energy", "program": "our DFT code", "known_error": "In our tests on 39 superconductors it gave 0.3 to 5.5 times the measured transition temperature, and typically 1.3 times, on 20 its λ was typically 1.5 times the value inferred from experiment, and a few metals that hardly superconduct, or don't, got transitions of up to 12 K, but no crystal in those tests has 4f moments."}, "notes": ["The mesh of phonons stands for a supercell 13 Å wide. The electrons' smearing of 0.4 eV, with which the phonons were calculated, can hide a weak charge-density wave. For the sums over the Fermi surface, the phonons and their coupling were interpolated onto a much denser mesh.", "With an eighth of the points on the mesh for the Fermi surface, λ comes out within 1%, and the transition within 0.1 K. The full mesh's density of states is within 3% of the converged one. The phonons' own mesh wasn't refined. At q = (0.5, 0.5, 0), q = (0.5, 0.5, −0.5), q = (1, 0, 0) and q = (1, 0, −0.5) in the reciprocal axes of the cell that is given, where a distortion would double the primitive cell, the phonons are merely interpolated, so an instability there could be missed.", "The 4f moments of Nd, which would break the pairs and could remove any transition, are left out. Spin–orbit coupling is left out, which may matter with Ir.", "Our own script gets the gap at 0 K, which is Δ and not 2Δ, from the isotropic transition by Mitrović's fit, the coherence length from that gap, and the penetration depth from λ and the plasma energy, as means over directions for a crystal without defects.", "The remaining notes are on the crystal's structure and ground state.", "Nd is calculated as trivalent, with its 4f electrons held in the core, so their moment and levels are left out. Its PAW file is pslibrary's, regenerated with an added f projector that was set by agreement with VASP.", "The ground state's values with spin–orbit coupling are our DFT code's without it, plus the changes that VASP finds in r²SCAN, since our DFT code can't add it with our PAW files that hold 4f electrons in the core."], "values": {"electron_phonon_coupling_lambda": 0.76, "lambda_by_the_element_that_moves": {"Nd": 0.49, "Ir": 0.27}, "three_lowest_branches_share_of_lambda_percent": 22, "most_strongly_coupled_share_of_the_zone_that_gives_half_of_lambda_percent": 47, "superconducting_temperature_without_4f_moments_K": 2.5, "superconducting_temperature_at_other_mu_star_without_4f_moments_K": {"0.10": 3.3, "0.16": 1.8}, "superconducting_temperature_anisotropic_without_4f_moments_K": 2.5, "superconducting_temperature_by_mcmillans_formula_without_4f_moments_K": 2.7, "superconducting_temperature_by_allen_and_dynes_formula_without_4f_moments_K": 2.8, "superconducting_gap_without_4f_moments_meV": 0.39, "gap_spread_without_4f_moments_percent": 30, "london_penetration_depth_without_4f_moments_nm": 120, "coherence_length_without_4f_moments_nm": 71, "sommerfeld_coefficient_with_phonon_enhancement_mJ_per_K2_per_mol_of_formula_units": 27, "states_of_both_spins_at_fermi_level_per_eV_per_atom": 0.92, "plasma_energy_eV": 2.1, "root_mean_square_fermi_speed_1e6_m_per_s": 0.23, "coupling_weighted_logarithmic_mean_phonon_energy_meV": 7.0, "coupling_weighted_root_mean_square_phonon_energy_meV": 8.8, "lambda_times_mean_square_phonon_energy_meV2": 59, "phonon_energy_below_which_half_of_lambda_lies_meV": 7.2, "highest_phonon_energy_meV": 19}, "structure": {"cell": {"a": 16.611, "b": 6.717, "c": 7.308, "beta": 96.41}, "sites": [["Nd", "4e", 0, 0.0676, 0.25], ["Nd", "8f", 0.0925, 0.3891, 0.9167], ["Nd", "8f", 0.2175, 0.0666, 0.319], ["Ir", "8f", 0.1113, 0.2115, 0.5743]], "relaxed_in": "r²SCAN", "starting_structure": "a calculated one from the Materials Project"}, "ground_state": {"method": "r²SCAN", "program": "our DFT code", "energy_above_hull_meV_per_atom": 0, "magnetic_order_without_4f_moments": "none"}, "notes_on_the_results": {"notes": ["The anisotropic transition temperature is from equations that let the gap vary over the Fermi surface, and follow the density of states away from the Fermi level. At a quarter of that temperature, the middle 90% of the states at the Fermi level have gaps of 0.33 to 0.45 meV, a spread of 30% of their mean."]}, "run_times": {"this_property": ["Our DFT code, r²SCAN single point (14 atoms, 30 k-points): 22 s on 4 vCPUs (Intel Xeon).", "Our DFT code, r²SCAN single point (14 atoms, 240 k-points): 47 s on 16 vCPUs (Intel Xeon).", "Our DFT code, r²SCAN relaxation (14 atoms, 100 k-points, 2 steps): 15 s on 16 vCPUs (Intel Xeon).", "Our DFT code, r²SCAN DFPT electron–phonon coupling with its ground state, Boltzmann resistivity and Eliashberg equations (14 atoms, 162 k-points, 6-point q-mesh, 3,072-point fine k- and q-mesh): 89 min on 60 vCPUs (Intel Xeon).", "Together these used 90 vCPU-hours."]}}